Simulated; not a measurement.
{"series": "Ni(EtCp)2* → Ni(cyclo[C(CHCH3)CHCHCHCH])(EtCp)* + H* (EtCp is ethylcyclopentadienyl, C7H9) on NiSi(111)", "what_changes": "the layer that covers the face", "about": "These values are gathered from the members' own records, and the series may have further members that aren't given here. A pair of members is compared in the methods that have both. The methods disagree on it if two put it in opposite orders, each by more than any stated margin, and it's otherwise too close to tell if one is within that margin. Signs are counted likewise. A percentage is null where the mean size is within the margin. Agreement between methods doesn't show that they're right.", "quantities": [{"quantity": "the top above the free molecule, in eV", "methods_and_checks": ["Plane-wave PAW DFT. rev-vdW-DF2 made the structures and vibrations, from starts that learned potentials proposed, and r²SCAN+rVV10, optB88-vdW and RPBE are single points on those structures. optB88-vdW is close kin to rev-vdW-DF2, so their agreement shows little. RPBE has no dispersion, so it binds large fragments too weakly, to the slab and to each other. A star marks what is adsorbed. Energies are electronic, with no zero-point energy unless they say so. PET-MAD ran with D3 dispersion. A covered cell keeps its whole layer, and no barrier to getting through that is counted. Against 15 barriers of small molecules on Ru, Rh, Ir and NiAl, derived from measurements (three are those of functionals that match molecular beams, one of them RPBE), the mean absolute error was 0.41 eV (46% of the mean size) in rev-vdW-DF2, 0.50 (55%) in r²SCAN+rVV10, 0.35 (39%) in optB88-vdW and 0.16 (18%) in RPBE. On average rev-vdW-DF2 put the 7 from the gas 0.56 eV (77%) too low, the 5 splittings on the surface 0.29 eV (31%) too low and the 3 recombinations 0.28 eV (22%) too high. In rev-vdW-DF2, 29 differences between them of over 0.2 eV (0.87 on average) were 58% off, and 86% had the right sign. So rev-vdW-DF2 missed our pass mark (0.2 eV and 25%, with differences under 50% off and 85% right in sign). RPBE met it. Trends between faces are barely tested. No measured case had a halogen, a precursor or a large ligand, or was on Mo or a silicide. That check is of clean faces. Among spectators only two values were checked, water's binding among O on Ru and CO's barrier to burning among O on Rh (with 0.44 of a layer, against the measured 0.5), and the mean absolute error was 0.18 eV (20% of the mean size) in rev-vdW-DF2, 0.33 (37%) in r²SCAN+rVV10, 0.18 (21%) in optB88-vdW and 0.27 (30%) in RPBE. These are too few for a pass."], "members": [{"member": "none", "rev-vdW-DF2": -1.2, "r²SCAN+rVV10": -1.03, "optB88-vdW": -1.27, "RPBE": 0.22}, {"member": "(EtCp)*, 2 in the cell, or 1.3 a nm² (EtCp is ethylcyclopentadienyl, C7H9)", "note": "Its own record lists doubts.", "rev-vdW-DF2": -1.22, "r²SCAN+rVV10": -0.99, "optB88-vdW": -1.42, "RPBE": 0.54}, {"member": "H*, 4 in the cell, or 2.6 a nm²", "note": "Its own record lists doubts.", "rev-vdW-DF2": -0.85, "r²SCAN+rVV10": -0.63, "optB88-vdW": -0.93, "RPBE": 0.7}, {"member": "N(CH3)2*, 4 in the cell, or 2.6 a nm²", "note": "Its own record lists doubts.", "rev-vdW-DF2": -0.52, "r²SCAN+rVV10": -0.3, "optB88-vdW": -0.71, "RPBE": 1.72}, {"member": "Si*, 4 in the cell, or 2.6 a nm²", "note": "Its own record lists doubts.", "rev-vdW-DF2": -0.81, "r²SCAN+rVV10": -0.61, "optB88-vdW": -0.87, "RPBE": 0.54}, {"member": "CH3*, 6 in the cell, or 3.9 a nm²", "note": "Its own record lists doubts.", "rev-vdW-DF2": -0.61, "r²SCAN+rVV10": -0.37, "optB88-vdW": -0.76, "RPBE": 1.21}, {"member": "I*, 6 in the cell, or 3.9 a nm²", "note": "Its own record lists doubts. ", "rev-vdW-DF2": -0.82, "r²SCAN+rVV10": -0.59, "optB88-vdW": -0.98, "RPBE": 1.25}, {"member": "Cl*, 8 in the cell, or 5.2 a nm²", "note": "Its own record lists doubts. ", "rev-vdW-DF2": -0.58, "r²SCAN+rVV10": -0.31, "optB88-vdW": -0.75, "RPBE": 1.48}, {"member": "Ni*, 12 in the cell, or 7.8 a nm²", "note": "Its own record lists doubts.", "rev-vdW-DF2": -1.8, "r²SCAN+rVV10": -1.55, "optB88-vdW": -1.94, "RPBE": 0.4}], "agreement": {"margin": 0.05, "all methods but RPBE": {"on_each_member's_sign": {"agree": 9, "disagree": 0}, "on_each_pair's_order": {"agree": 29, "disagree": 0, "too_close_to_tell": 7}}, "all methods": {"on_each_member's_sign": {"agree": 0, "disagree": 9}, "on_each_pair's_order": {"agree": 26, "disagree": 4, "too_close_to_tell": 6}}, "r²SCAN+rVV10 against rev-vdW-DF2": {"on_each_member's_sign": {"agree": 9, "disagree": 0}, "on_each_pair's_order": {"agree": 30, "disagree": 0, "too_close_to_tell": 6}, "mean_difference": 0.226, "mean_absolute_difference_as_percent_of_the_mean_size": 24.1, "mean_absolute_difference_in_changes_between_members_as_percent_of_their_mean_size": 7.3}, "optB88-vdW against rev-vdW-DF2": {"on_each_member's_sign": {"agree": 9, "disagree": 0}, "on_each_pair's_order": {"agree": 29, "disagree": 0, "too_close_to_tell": 7}, "mean_difference": -0.136, "mean_absolute_difference_as_percent_of_the_mean_size": 14.5, "mean_absolute_difference_in_changes_between_members_as_percent_of_their_mean_size": 13.6}, "RPBE against rev-vdW-DF2": {"on_each_member's_sign": {"agree": 0, "disagree": 9}, "on_each_pair's_order": {"agree": 28, "disagree": 1, "too_close_to_tell": 7}, "mean_difference": 1.83, "mean_absolute_difference_as_percent_of_the_mean_size": 195.8, "mean_absolute_difference_in_changes_between_members_as_percent_of_their_mean_size": 87.7}}}]}